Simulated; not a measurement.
{"formula": "CdSnP2", "space_group": "I-42d", "property": "Seebeck coefficient against doping and temperature", "of": {"carriers": "electrons"}, "method": {"name": "Boltzmann equation at a constant relaxation time, on r²SCAN's bands with spin–orbit coupling and without rVV10", "program": "The DFT code and BoltzTraP2 26.3.1", "known_error": "In our tests on 18 doped crystals with gaps under 1 eV in r²SCAN, it missed 76 measured coefficients by 24 μV/K in the median, and nine in ten by under 100."}, "notes": ["BoltzTraP2 interpolated the bands from 164 k-points that symmetry leaves distinct, and misses further points near the edges by about 2 meV.", "Each mass is that of one parabolic band with as many electrons and the same conductivity or Seebeck coefficient.", "The values without an axis are for grains of all orientations side by side.", "While one sign of carrier conducts, the coefficient depends on how the relaxation time changes with energy, and not on its length. The second set of values has scattering in proportion to the density of states, which in doped crystals missed measurements by more, nearly always falling short, and sometimes had the wrong sign.", "Doping only moves the Fermi level in the static crystal's bands, which is crude at 10²¹ per cm³. Phonon drag and polarons are left out, and whether the crystal can be so doped or so heated isn't calculated."], "caution": "Some of these results are doubtful; see the notes after them.", "structure": {"cell": {"a": 5.911, "c": 11.551}, "sites": [["Cd", "4a", 0, 0, 0], ["Sn", "4b", 0, 0, 0.5], ["P", "8d", 0.2571, 0.25, 0.125]], "relaxed_in": "r²SCAN+rVV10", "starting_structure": "a calculated one from the Materials Project"}, "values": {"net_doping_per_cm3": [1e+18, 1e+19, 1e+20, 1e+21], "seebeck_coefficient_microvolt_per_K": {"300 K": [-180, -58, null, null], "600 K": [-270, -111, null, null], "900 K": [-331, -164, -106, null]}, "seebeck_coefficient_with_scattering_by_density_of_states_microvolt_per_K": {"300 K": [-127, -21, null, null], "600 K": [-205, -52, null, null], "900 K": [-257, -86, 19, null]}, "seebeck_coefficient_by_axis_microvolt_per_K": {"a": {"300 K": [-180, -58, null, null], "600 K": [-270, -112, null, null], "900 K": [-332, -165, -109, null]}, "c": {"300 K": [-179, -57, null, null], "600 K": [-269, -110, null, null], "900 K": [-330, -162, -100, null]}}, "conductivity_over_relaxation_time_1e18_per_ohm_m_s": {"300 K": [0.31, 2.4, null, null], "600 K": [0.27, 2.3, null, null], "900 K": [0.24, 2.0, 12, null]}, "conductivity_over_relaxation_time_by_axis_1e18_per_ohm_m_s": {"a": {"300 K": [0.3, 2.4, null, null], "600 K": [0.27, 2.2, null, null], "900 K": [0.23, 2.0, 12, null]}, "c": {"300 K": [0.33, 2.6, null, null], "600 K": [0.29, 2.4, null, null], "900 K": [0.25, 2.1, 12, null]}}, "undoped_seebeck_coefficient_microvolt_per_K": {"600 K": -461, "900 K": -288}, "undoped_seebeck_coefficient_with_scattering_by_density_of_states_microvolt_per_K": {"600 K": -692, "900 K": -449}, "undoped_seebeck_coefficient_by_axis_microvolt_per_K": {"a": {"600 K": -462, "900 K": -286}, "c": {"600 K": -459, "900 K": -290}}, "undoped_conductivity_over_relaxation_time_1e18_per_ohm_m_s": {"600 K": 0.00094, "900 K": 0.028}, "undoped_conductivity_over_relaxation_time_by_axis_1e18_per_ohm_m_s": {"a": {"600 K": 0.00091, "900 K": 0.027}, "c": {"600 K": 0.00099, "900 K": 0.029}}, "undoped_carriers_of_each_sign_per_cm3": {"600 K": 2800000000000000.0, "900 K": 9.7e+16}, "fermi_level_above_the_conduction_band_bottom_eV": {"300 K": [0.03, 0.18, null, null], "600 K": [-0.02, 0.16, null, null], "900 K": [-0.1, 0.12, 0.47, null]}, "conductivity_mass_in_electron_masses": {"300 K": [0.09, 0.12, null, null], "600 K": [0.1, 0.12, null, null], "900 K": [0.12, 0.14, 0.24, null]}, "seebeck_mass_in_electron_masses": {"300 K": [0.08, 0.091, null, null], "600 K": [0.086, 0.095, null, null], "900 K": [0.096, 0.11, 0.28, null]}, "highest_power_factor_over_relaxation_time_1e10_W_per_m_K2_s": {"300 K": 1.1, "600 K": 4.0, "900 K": 15}, "doping_at_that_power_factor_per_cm3": {"300 K": 2e+18, "600 K": 9e+19, "900 K": 1e+20}, "seebeck_coefficient_at_that_power_factor_microvolt_per_K": {"300 K": -133, "600 K": -60, "900 K": -108}, "with_a_coefficient_of_at_least_100_microvolt_per_K": {"highest_power_factor_over_relaxation_time_1e10_W_per_m_K2_s": {"600 K": 2.9}, "doping_at_that_power_factor_per_cm3": {"600 K": 7e+18}, "seebeck_coefficient_at_that_power_factor_microvolt_per_K": {"600 K": -135}}, "gap_of_these_bands_eV": 0.83}, "ground_state": {"method": "r²SCAN+rVV10", "program": "dft", "energy_above_hull_meV_per_atom": 0, "magnetic_order": "none"}, "notes_on_the_results": {"notes": ["The bands have a gap of 0.83 eV, against a gap of 0.84 eV without spin–orbit coupling.", "Within 0.3 eV of their bottom, the conduction bands have minima at Γ (one valley).", "The undoped values hang on the gap, and the coefficient above all on the assumption that electrons and holes have the same relaxation time. At 600 and 900 K they hold only for a perfect crystal, since a real one's defects can outnumber so few carriers. At 300 K the gap is too wide for the sums to give them.", "A null Seebeck coefficient at one doping is where the Fermi level would lie over 0.5 eV beyond the gap, which wasn't calculated.", "The highest power factor is sought among the dopings of 10¹⁷ to 10²¹ per cm³ that give the coefficient the carriers' own sign, and leave the Fermi level within 0.5 eV of the gap. At 600 and 900 K it is still rising at one of those limits. At 600 K its coefficient is under 100 μV/K in size, so the carriers' own conduction of heat would leave a poor thermoelectric.", "The remaining notes are on the crystal's structure and ground state.", "At its size, the gap in r²SCAN+rVV10 is typically 20 to 40% too narrow, by our tests, and can be under half the real one."]}, "run_times": {"this_property": ["r²SCAN single point, 2 runs (8 atoms): 5 s (75 k-points) and 7 s (200 k-points) on 4 vCPUs (AMD EPYC).", "r²SCAN single point with band energies, 2 runs (8 atoms, 147 k-points): 8 s (bands at 3 k-points) and 15 s (bands at 70 k-points) on 4 vCPUs (AMD EPYC).", "r²SCAN+SOC single point with band energies, 4 runs (8 atoms, 5×5×5 k-mesh): from 15 s (bands at 27 k-points) to 29 s (bands at 19 k-points) on 16 vCPUs, summing to 95 s.", "BoltzTraP2, band interpolation and Boltzmann transport (8 atoms, 16 bands, 164 irreducible k-points): 10 s on 4 vCPUs (Intel Xeon).", "BoltzTraP2, band interpolation and search for valleys (8 atoms, 16 bands, 164 irreducible k-points): 10 s on 4 vCPUs (Intel Xeon).", "Together these used 29 vCPU-minutes."]}}